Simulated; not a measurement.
{"formula": "EuF2", "space_group": "Fm-3m", "property": "the elastic constants, and the bulk, shear and Young's moduli", "method": {"name": "small strains, starting from the crystal as relaxed in r²SCAN", "program": "VASP 6.6.1", "run_in": "r²SCAN", "as_run": ["VASP strained the relaxed crystal, in r²SCAN."], "in_general": "The cell is strained slightly along each independent direction, its atoms are relaxed, and the elastic constants are read from the stresses, in the ground state's own method and magnetic order. The moduli are Hill's means for a dense polycrystal at 0 K. They say how a perfect crystal gives at first, and nothing of when it yields or breaks. Our DFT code, VASP or ABINIT gives the forces and stresses, and our own scripts fit the constants to them. Outside our DFT code they also relax the atoms, and they correct VASP's stress for its cutoff.", "caveats": ["The ground state's runs didn't search the filling of the open d or f shell, so a state of lower energy, perhaps with a gap, may have been missed."]}, "notes": ["VASP strained the relaxed crystal, in r²SCAN."], "structure": {"cell": {"a": 5.803}, "sites": [["Eu", "4a", 0, 0, 0], ["F", "8c", 0.25, 0.25, 0.25]], "relaxed_in": "r²SCAN", "starting_structure": "a measured one from the Crystallography Open Database"}, "values": {"bulk_modulus_in_GPa": 77, "shear_modulus_in_GPa": 33, "Young's_modulus_in_GPa": 87}, "notes_on_the_results": {"notes": ["Elastic constants in GPa (atoms relaxed under strains of about 2%): C₁₁ = 124, C₁₂ = 53.5, C₄₄ = 31.7.", "A polycrystal, by Hill's mean: bulk modulus 76.9 GPa, shear modulus 33.0 GPa, Young's modulus 86.7 GPa, Poisson's ratio 0.31."]}, "run_times": {"this_calculation": ["The learned potential PET-OMat, finite-difference Hessian to precondition DFT's relaxation, 3 runs (3 atoms): 1 to 11 s each on 4 vCPUs (Intel Xeon), summing to 22 s.", "VASP, r²SCAN relaxation in a fixed cell for the elastic constants, 2 runs (3 atoms, 18×18×18 k-mesh, spin-polarised, 3 steps): 18 to 20 min each on 32 vCPUs (AMD EPYC).", "VASP, r²SCAN relaxation in a fixed cell for the elastic constants (3 atoms, 18×18×18 k-mesh, spin-polarised, 1 step): 3.5 min on 16 vCPUs (Intel Xeon).", "Together these used 21 vCPU-hours."]}}